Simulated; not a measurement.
{"formula": "LiAgCeCl6", "space_group": "P-31c", "property": "electric field gradients and quadrupole couplings", "method": {"name": "r²SCAN+rVV10", "program": "dft", "known_error": "In our tests on 74 crystals, 83 quadrupole couplings of various elements lay typically 10% from the measured ones, and within 25% four times in five, though small ones can be far off."}, "notes": ["The gradients are for atoms at rest. Vzz is the tensor's principal value of largest size. A coupling is the size of eQVzz/h, for the isotope's tabulated quadrupole moment Q (Stone, IAEA, INDC(NDS)-0833, 2021).", "Spin–orbit coupling is left out, which can move the gradients at and beside Ce. In our tests it moved some heavy elements' by next to nothing, and Bi's in Bi₂Se₃ by over half.", "The remaining notes are on the crystal's structure and ground state.", "r²SCAN+rVV10 puts Cu's and Ag's filled d levels too high, so such a compound's gap is typically 1 to 2 eV too narrow, and can close."], "caution": "Some of these results are doubtful; see the notes after them.", "values": {"sites": {"Li": {"Vzz_1e21_V_per_m2": -0.017, "asymmetry": 0.0, "isotope": "7Li", "quadrupole_coupling_size_MHz": 0.016, "highest_NQR_line_MHz": 0.008}, "Ag": {"Vzz_1e21_V_per_m2": -0.29, "asymmetry": 0.0}, "Ce": {"Vzz_1e21_V_per_m2": 3.29, "asymmetry": 0.0}, "Cl": {"Vzz_1e21_V_per_m2": 5.67, "asymmetry": 0.82, "Vzz_axis": "at 60° to its shortest bond (to Li)", "isotope": "35Cl", "quadrupole_coupling_size_MHz": 11.2, "highest_NQR_line_MHz": 6.2}}}, "structure": {"cell": {"a": 6.528, "c": 11.896}, "sites": [["Li", "2c", "1/3", "2/3", 0.25], ["Ag", "2b", 0, 0, 0], ["Ce", "2d", "2/3", "1/3", 0.25], ["Cl", "12i", 0.0095, 0.3491, 0.1268]], "relaxed_in": "r²SCAN+rVV10", "starting_structure": "a calculated one from the Alexandria database"}, "ground_state": {"method": "r²SCAN+rVV10", "program": "dft", "energy_above_hull_meV_per_atom": 9, "magnetic_order": "none"}, "notes_on_the_results": {"notes": ["By Löwdin's projections, Cl's p orbital along the axis of Vzz holds 1.75 electrons, and the two across it 1.85 each on average. These counts move charge from anions to cations, so they compare only between sites with like neighbours, and to about 0.03 electron. In our tests an imbalance of under 0.2 electron followed the gradient poorly.", "Where the asymmetry is near 1, Vzz's sign and axis say little."]}, "run_times": {"this_property": ["r²SCAN+rVV10 single point with electric field gradients (18 atoms, 144 k-points): 68 s on 16 vCPUs (Intel Xeon).", "r²SCAN+rVV10 single point (18 atoms, 144 k-points): 40 s on 16 vCPUs (Intel Xeon).", "Together these used 29 vCPU-minutes."]}}